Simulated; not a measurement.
{"material": "amorphous B₂O₃ on SiGe₃", "family": "amorphous insulators on silicon, germanium and other cubic channels", "design": {"channel": "SiGe3", "host": "B", "guest": null, "share": 0.3, "nitrogen": 0}, "what": "one periodic stack of amorphous B₂O₃ and SiGe₃(001), with two interfaces", "formula": "B62Ge64O109Si24", "method": "A stack is periodic, with two abrupt interfaces on SiGe₃(001), and has no native oxide, interlayer, hydrogen or fixed charge. The insulator has just enough extra anions to take the electrons of the faces' cut bonds. The channel is an unstrained, ordered cell of eight atoms, and not a random alloy. The insulator was melted and quenched between the faces by the learned potential PET-MAD, with every mass set to 25 u, under restraints that keep the channel whole, its back bonds free of anions, the anions apart and the film unpolarised. Then r²SCAN relaxed it for up to about eight steps at one k-point, with the channel's inner planes held, and lined up the two sides by the potentials at their atoms. The insulator's edges are medians over 6 cells of the glass alone, which PET-MAD quenched and r²SCAN relaxed. They are from PBE0 with 1/ε∞ of exact exchange, in one snapshot of PET-MAD's zero-point and 300 K vibrations. The channel's edges are HSE06's at r²SCAN's lattice, with the valence edge raised as spin–orbit coupling raises r²SCAN's. The code is our DFT code, but for the channel's lattice and spin–orbit shift and the glass's ε∞, which are VASP's.", "check_against_measurements": {"summary": "This method failed its check, against internal photoemission from one group on 12 channels and photoemission from seven groups on silicon. Between channels, a change in the insulator's conduction edge over the channel's valence edge was 0.68 eV off (root mean square), where 0.5 was allowed and predicting no change gives 0.70. A change of insulator was 0.69 eV off for electrons, against 0.64, and 0.87 for holes, against 0.92. Without silica, both were about twice as far off as predicting no change. Against internal photoemission, the conduction edges of insulators other than silica lay 0.5 eV too low on silicon, on average, and 0.5 eV too high on germanium. Barriers for holes were 0.7 eV too high on average, and Al₂O₃'s and HfO₂'s on silicon 0.9 to 2.3 eV too high. Nine of the alloy channels weren't compared, SiGe among them. The channel's gap, which the barrier for electrons subtracts, is unchecked, as are the density, the permittivity and the bonds.", "properties": {}}, "caveats": ["The potential feels no long-range field, and it sets where the ions near the interface end up, and so the interface's dipole. Melting eight pairs again in r²SCAN moved their mean barriers by up to 0.7 eV, and the standard errors leave that out.", "A stack has a gap if r²SCAN gives it over 0.3 eV at its one k-point. The others are averaged in, and the mean is unsound if they are the majority.", "By our own rule, a cell is partly crystallised if its cations' strongest Bragg peak is over half a perfect crystal's. Glassy ones have 0.15 to 0.4 of it, and some lie between.", "The hybrid's gaps of these glasses can miss those of real films by about 2 eV either way. Silica's is 9.9 eV against a measured 8.9 (Afanas'ev and Stesmans, 2000)."], "this_stack": {"electron_barrier_ev": 4.009, "hole_barrier_ev": 5.558, "r2scan_gap_at_one_k_point_ev": 0.412}, "mean_of_all_stacks": {"electron_barrier_ev": 4.46, "hole_barrier_ev": 5.106, "percent_with_a_gap": 80.0}, "partly_crystallised": false, "strongest_bragg_peak_of_the_cations": 0.136, "mean_atom_of_the_channel_faces": {"bonds_to_insulator_anions": 2.0, "bonds_to_insulator_cations": 0.0, "bonds_along_the_face": 0.0, "share_with_under_four_bonds": 0.062}, "largest_force_left_ev_angstrom": 0.101, "quench_ps": 14.1, "structure_from_learned_potential": {"lattice_angstrom": [[11.229, 0.0, 0.0], [0.0, 11.229, 0.0], [0.0, 0.0, 34.057]], "sites_fractional": [["Ge", 0.0035, 0.9822, 0.4067], ["Ge", 0.2797, 0.3048, 0.4286], ["Ge", 0.0108, 0.5007, 0.4033], ["Ge", 0.1957, 0.73, 0.4111], ["Ge", 0.5192, 0.0114, 0.4068], ["Ge", 0.8, 0.3004, 0.4116], ["Ge", 0.5003, 0.499, 0.4057], ["Ge", 0.7124, 0.7048, 0.4139], ["Ge", 0.362, 0.1337, 0.3753], ["Ge", 0.3627, 0.6307, 0.3725], ["Ge", 0.8836, 0.133, 0.3724], ["Ge", 0.8644, 0.6187, 0.3689], ["Si", 0.1462, 0.3728, 0.3698], ["Si", 0.1189, 0.8671, 0.363], ["Si", 0.6343, 0.3738, 0.3694], ["Si", 0.6322, 0.8655, 0.3714], ["Si", 0.2512, 0.0003, 0.3307], ["Si", 0.2522, 0.5023, 0.3293], ["Si", 0.7532, 0.0005, 0.3323], ["Si", 0.7462, 0.4966, 0.328], ["Ge", 0.0106, 0.2536, 0.3304], ["Ge", 0.9901, 0.7438, 0.3274], ["Ge", 0.4997, 0.2464, 0.3317], ["Ge", 0.4977, 0.7521, 0.3311], ["Ge", 0.1264, 0.1236, 0.2885], ["Ge", 0.3736, 0.3764, 0.2885], ["Ge", 0.1264, 0.6236, 0.2885], ["Ge", 0.3736, 0.8764, 0.2885], ["Ge", 0.6264, 0.1236, 0.2885], ["Ge", 0.8736, 0.3764, 0.2885], ["Ge", 0.6264, 0.6236, 0.2885], ["Ge", 0.8736, 0.8764, 0.2885], ["Ge", 0.0014, 0.9986, 0.2464], ["Ge", 0.2486, 0.2514, 0.2464], ["Ge", 0.0014, 0.4986, 0.2464], ["Ge", 0.2486, 0.7514, 0.2464], ["Ge", 0.5014, 0.9986, 0.2464], ["Ge", 0.7486, 0.2514, 0.2464], ["Ge", 0.5014, 0.4986, 0.2464], ["Ge", 0.7486, 0.7514, 0.2464], ["Ge", 0.3736, 0.1236, 0.2052], ["Ge", 0.3736, 0.6236, 0.2052], ["Ge", 0.8736, 0.1236, 0.2052], ["Ge", 0.8736, 0.6236, 0.2052], ["Si", 0.1264, 0.3764, 0.2051], ["Si", 0.1264, 0.8764, 0.2051], ["Si", 0.6264, 0.3764, 0.2051], ["Si", 0.6264, 0.8764, 0.2051], ["Si", 0.2486, 0.9986, 0.1649], ["Si", 0.2486, 0.4986, 0.1649], ["Si", 0.7486, 0.9986, 0.1649], ["Si", 0.7486, 0.4986, 0.1649], ["Ge", 0.0014, 0.2514, 0.1649], ["Ge", 0.0014, 0.7514, 0.1649], ["Ge", 0.5014, 0.2514, 0.1649], ["Ge", 0.5014, 0.7514, 0.1649], ["Ge", 0.1264, 0.1236, 0.1236], ["Ge", 0.3736, 0.3764, 0.1236], ["Ge", 0.1264, 0.6236, 0.1236], ["Ge", 0.3736, 0.8764, 0.1236], ["Ge", 0.6264, 0.1236, 0.1236], ["Ge", 0.8736, 0.3764, 0.1236], ["Ge", 0.6264, 0.6236, 0.1236], ["Ge", 0.8736, 0.8764, 0.1236], ["Ge", 0.0049, 0.9918, 0.0811], ["Ge", 0.2619, 0.2447, 0.0812], ["Ge", 0.006, 0.4907, 0.0809], ["Ge", 0.2543, 0.7482, 0.0807], ["Ge", 0.5047, 0.9963, 0.0797], ["Ge", 0.7586, 0.2465, 0.0824], ["Ge", 0.5031, 0.495, 0.0823], ["Ge", 0.7583, 0.7439, 0.0799], ["Ge", 0.3813, 0.1194, 0.0357], ["Ge", 0.3811, 0.62, 0.0397], ["Ge", 0.884, 0.1217, 0.0405], ["Ge", 0.8785, 0.6076, 0.0378], ["Si", 0.1453, 0.3746, 0.042], ["Si", 0.1338, 0.872, 0.0394], ["Si", 0.6356, 0.375, 0.0447], ["Si", 0.638, 0.8757, 0.0403], ["Si", 0.2396, 0.0048, 0.9972], ["Si", 0.2482, 0.508, 0.9992], ["Si", 0.7451, 0.0136, 0.0011], ["Si", 0.7223, 0.51, 0.9999], ["Ge", 0.0424, 0.228, 0.0039], ["Ge", 0.036, 0.711, 0.0015], ["Ge", 0.5487, 0.232, 0.9999], ["Ge", 0.525, 0.7354, 0.0002], ["O", 0.5731, 0.765, 0.8898], ["O", 0.4305, 0.3549, 0.6968], ["B", 0.834, 0.1755, 0.5914], ["O", 0.4061, 0.6693, 0.8617], ["O", 0.1304, 0.4449, 0.712], ["O", 0.5358, 0.4154, 0.8482], ["B", 0.975, 0.9139, 0.5204], ["O", 0.9653, 0.0313, 0.509], ["B", 0.5256, 0.0417, 0.4863], ["O", 0.5579, 0.3519, 0.7833], ["O", 0.046, 0.4357, 0.5112], ["B", 0.6781, 0.6635, 0.5666], ["B", 0.47, 0.2458, 0.7085], ["O", 0.8851, 0.2859, 0.7084], ["O", 0.5827, 0.9709, 0.8816], ["B", 0.4697, 0.2673, 0.7813], ["B", 0.1518, 0.4055, 0.4935], ["O", 0.3031, 0.9241, 0.7101], ["O", 0.4565, 0.2094, 0.7463], ["O", 0.8466, 0.7608, 0.8266], ["O", 0.3676, 0.5953, 0.5988], ["O", 0.2098, 0.2372, 0.7128], ["B", 0.1993, 0.3496, 0.7254], ["O", 0.9341, 0.7549, 0.8892], ["B", 0.1737, 0.4936, 0.747], ["B", 0.62, 0.1129, 0.6854], ["B", 0.4899, 0.1865, 0.5387], ["B", 0.6757, 0.151, 0.455], ["B", 0.5957, 0.422, 0.8135], ["B", 0.4935, 0.4579, 0.8825], ["O", 0.5507, 0.1606, 0.571], ["B", 0.9314, 0.1358, 0.5261], ["B", 0.073, 0.6231, 0.6217], ["O", 0.7052, 0.1778, 0.7048], ["O", 0.7469, 0.8479, 0.6984], ["O", 0.511, 0.1647, 0.6816], ["B", 0.8266, 0.1808, 0.7043], ["B", 0.51, 0.664, 0.8827], ["B", 0.1946, 0.2297, 0.8946], ["O", 0.2628, 0.9966, 0.49], ["B", 0.3737, 0.8295, 0.7187], ["B", 0.7839, 0.5008, 0.7822], ["B", 0.3219, 0.383, 0.9284], ["O", 0.4011, 0.2339, 0.8121], ["O", 0.6918, 0.8622, 0.764], ["O", 0.8993, 0.8486, 0.7469], ["B", 0.187, 0.9545, 0.7138], ["O", 0.2344, 0.6484, 0.8258], ["O", 0.7428, 0.2909, 0.9106], ["O", 0.5754, 0.312, 0.9549], ["O", 0.153, 0.3593, 0.4564], ["O", 0.2757, 0.6269, 0.5198], ["O", 0.9214, 0.1112, 0.9388], ["O", 0.6946, 0.493, 0.8096], ["B", 0.6412, 0.093, 0.5869], ["B", 0.9916, 0.8741, 0.722], ["O", 0.7508, 0.5838, 0.548], ["B", 0.8694, 0.8228, 0.4619], ["O", 0.795, 0.4172, 0.7533], ["B", 0.5265, 0.0768, 0.8744], ["O", 0.6349, 0.6206, 0.9906], ["B", 0.9694, 0.7959, 0.925], ["O", 0.2592, 0.4208, 0.5119], ["O", 0.9047, 0.4072, 0.4296], ["O", 0.7252, 0.8517, 0.6308], ["O", 0.7257, 0.1551, 0.6085], ["O", 0.736, 0.005, 0.8135], ["O", 0.3217, 0.1933, 0.4656], ["O", 0.1178, 0.0177, 0.4413], ["O", 0.7076, 0.7814, 0.5661], ["O", 0.6487, 0.1119, 0.9872], ["B", 0.78, 0.8565, 0.7365], ["O", 0.6022, 0.8425, 0.8258], ["O", 0.0144, 0.287, 0.9565], ["B", 0.1962, 0.9443, 0.4601], ["B", 0.9479, 0.0066, 0.6727], ["B", 0.1484, 0.1698, 0.6863], ["B", 0.8721, 0.5377, 0.6567], ["O", 0.4624, 0.2949, 0.5261], ["O", 0.8936, 0.8881, 0.4286], ["O", 0.6044, 0.6605, 0.6703], ["O", 0.7593, 0.5479, 0.6406], ["O", 0.5133, 0.6313, 0.7326], ["B", 0.702, 0.9036, 0.6664], ["O", 0.0351, 0.6818, 0.8154], ["O", 0.6012, 0.601, 0.4306], ["O", 0.4265, 0.6135, 0.7953], ["O", 0.9715, 0.5729, 0.6368], ["O", 0.9965, 0.9147, 0.9305], ["B", 0.7854, 0.023, 0.8499], ["O", 0.2462, 0.3996, 0.7601], ["O", 0.4226, 0.7413, 0.5541], ["B", 0.4354, 0.6716, 0.7607], ["O", 0.1395, 0.1077, 0.9885], ["B", 0.6917, 0.8705, 0.593], ["O", 0.4497, 0.5047, 0.5245], ["B", 0.5243, 0.6934, 0.6978], ["O", 0.8899, 0.0764, 0.7003], ["O", 0.2193, 0.8265, 0.4527], ["O", 0.5849, 0.1793, 0.8838], ["O", 0.9778, 0.2406, 0.5135], ["O", 0.7753, 0.7452, 0.4599], ["O", 0.6423, 0.975, 0.5795], ["O", 0.5724, 0.4562, 0.6577], ["B", 0.1016, 0.7917, 0.568], ["B", 0.6459, 0.5539, 0.6561], ["O", 0.0819, 0.1834, 0.8987], ["O", 0.5427, 0.559, 0.8993], ["O", 0.7539, 0.43, 0.9614], ["O", 0.4553, 0.7929, 0.6911], ["O", 0.4143, 0.0819, 0.8602], ["O", 0.8167, 0.9489, 0.9652], ["O", 0.7554, 0.2401, 0.4583], ["B", 0.7443, 0.4669, 0.5373], ["O", 0.8696, 0.5873, 0.7855], ["B", 0.6813, 0.901, 0.8017], ["B", 0.9976, 0.1706, 0.6339], ["B", 0.8766, 0.8172, 0.8608], ["O", 0.366, 0.7711, 0.7539], ["O", 0.1454, 0.5979, 0.7633], ["B", 0.9524, 0.3606, 0.5185], ["O", 0.8448, 0.4008, 0.5312], ["O", 0.6366, 0.0054, 0.6679], ["O", 0.4392, 0.0878, 0.5139], ["O", 0.1469, 0.05, 0.6923], ["B", 0.582, 0.8604, 0.8652], ["O", 0.9736, 0.8919, 0.6822], ["O", 0.1473, 0.6036, 0.9877], ["B", 0.4575, 0.4445, 0.6715], ["O", 0.7866, 0.1328, 0.8674], ["O", 0.218, 0.7963, 0.556], ["O", 0.3991, 0.3997, 0.8984], ["O", 0.6341, 0.1201, 0.4185], ["B", 0.3576, 0.1806, 0.8444], ["O", 0.0579, 0.7126, 0.5946], ["O", 0.8465, 0.1297, 0.5548], ["O", 0.2513, 0.2152, 0.8598], ["O", 0.9254, 0.2367, 0.6101], ["O", 0.1064, 0.8878, 0.7353], ["O", 0.8419, 0.9318, 0.869], ["O", 0.5754, 0.6257, 0.5856], ["B", 0.6884, 0.3429, 0.9422], ["O", 0.9336, 0.8272, 0.4957], ["B", 0.5185, 0.405, 0.5284], ["O", 0.3631, 0.5197, 0.6635], ["B", 0.0079, 0.1944, 0.9301], ["B", 0.9128, 0.9922, 0.9433], ["O", 0.3139, 0.932, 0.9674], ["O", 0.9716, 0.0503, 0.6362], ["O", 0.638, 0.4065, 0.5328], ["O", 0.485, 0.9706, 0.4578], ["B", 0.3282, 0.5171, 0.5187], ["O", 0.2416, 0.2924, 0.9259], ["O", 0.9741, 0.7161, 0.9542], ["B", 0.4592, 0.6547, 0.5799], ["B", 0.3256, 0.0973, 0.4876], ["B", 0.7045, 0.1985, 0.8875], ["O", 0.3198, 0.4532, 0.9618], ["O", 0.0883, 0.2199, 0.6552], ["B", 0.9157, 0.6743, 0.8087], ["B", 0.3549, 0.6441, 0.8266], ["O", 0.029, 0.8819, 0.5544], ["O", 0.4055, 0.4034, 0.4352], ["O", 0.096, 0.6169, 0.4288], ["B", 0.1397, 0.6405, 0.801], ["O", 0.1838, 0.585, 0.6341], ["B", 0.8522, 0.4012, 0.7182], ["B", 0.3043, 0.5686, 0.6319], ["O", 0.8788, 0.4937, 0.6943], ["O", 0.6334, 0.0959, 0.4888], ["B", 0.3046, 0.7221, 0.5434]]}, "structure_after_r2scan": {"lattice_angstrom": [[11.229, 0.0, 0.0], [0.0, 11.229, 0.0], [0.0, 0.0, 34.057]], "sites_fractional": [["Ge", 0.9951, 0.9838, 0.4051], ["Ge", 0.266, 0.3194, 0.4261], ["Ge", 0.0047, 0.5066, 0.4031], ["Ge", 0.1902, 0.7352, 0.41], ["Ge", 0.5118, 0.0179, 0.4055], ["Ge", 0.7936, 0.3058, 0.4102], ["Ge", 0.4949, 0.5018, 0.4052], ["Ge", 0.7045, 0.7077, 0.4133], ["Ge", 0.3554, 0.1389, 0.3754], ["Ge", 0.359, 0.6344, 0.3725], ["Ge", 0.8787, 0.1372, 0.3727], ["Ge", 0.8589, 0.6232, 0.3691], ["Si", 0.1389, 0.3817, 0.3688], ["Si", 0.1156, 0.8719, 0.3623], ["Si", 0.6288, 0.3777, 0.3687], ["Si", 0.6258, 0.869, 0.3724], ["Si", 0.2522, 0.0017, 0.33], ["Si", 0.2528, 0.5043, 0.3286], ["Si", 0.7514, 0.0005, 0.3322], ["Si", 0.7456, 0.4975, 0.3277], ["Ge", 0.0092, 0.253, 0.3301], ["Ge", 0.9893, 0.7441, 0.3272], ["Ge", 0.4986, 0.2455, 0.3312], ["Ge", 0.497, 0.753, 0.3307], ["Ge", 0.1264, 0.1236, 0.2885], ["Ge", 0.3736, 0.3764, 0.2885], ["Ge", 0.1264, 0.6236, 0.2885], ["Ge", 0.3736, 0.8764, 0.2885], ["Ge", 0.6264, 0.1236, 0.2885], ["Ge", 0.8736, 0.3764, 0.2885], ["Ge", 0.6264, 0.6236, 0.2885], ["Ge", 0.8736, 0.8764, 0.2885], ["Ge", 0.0014, 0.9986, 0.2464], ["Ge", 0.2486, 0.2514, 0.2464], ["Ge", 0.0014, 0.4986, 0.2464], ["Ge", 0.2486, 0.7514, 0.2464], ["Ge", 0.5014, 0.9986, 0.2464], ["Ge", 0.7486, 0.2514, 0.2464], ["Ge", 0.5014, 0.4986, 0.2464], ["Ge", 0.7486, 0.7514, 0.2464], ["Ge", 0.3736, 0.1236, 0.2052], ["Ge", 0.3736, 0.6236, 0.2052], ["Ge", 0.8736, 0.1236, 0.2052], ["Ge", 0.8736, 0.6236, 0.2052], ["Si", 0.1264, 0.3764, 0.2051], ["Si", 0.1264, 0.8764, 0.2051], ["Si", 0.6264, 0.3764, 0.2051], ["Si", 0.6264, 0.8764, 0.2051], ["Si", 0.2486, 0.9986, 0.1649], ["Si", 0.2486, 0.4986, 0.1649], ["Si", 0.7486, 0.9986, 0.1649], ["Si", 0.7486, 0.4986, 0.1649], ["Ge", 0.0014, 0.2514, 0.1649], ["Ge", 0.0014, 0.7514, 0.1649], ["Ge", 0.5014, 0.2514, 0.1649], ["Ge", 0.5014, 0.7514, 0.1649], ["Ge", 0.1264, 0.1236, 0.1236], ["Ge", 0.3736, 0.3764, 0.1236], ["Ge", 0.1264, 0.6236, 0.1236], ["Ge", 0.3736, 0.8764, 0.1236], ["Ge", 0.6264, 0.1236, 0.1236], ["Ge", 0.8736, 0.3764, 0.1236], ["Ge", 0.6264, 0.6236, 0.1236], ["Ge", 0.8736, 0.8764, 0.1236], ["Ge", 0.0028, 0.9923, 0.0814], ["Ge", 0.2585, 0.2473, 0.0813], ["Ge", 0.0004, 0.4961, 0.0809], ["Ge", 0.2475, 0.7539, 0.0811], ["Ge", 0.4973, 0.0026, 0.0804], ["Ge", 0.7555, 0.2489, 0.0831], ["Ge", 0.5012, 0.4973, 0.0832], ["Ge", 0.7565, 0.7438, 0.0803], ["Ge", 0.3712, 0.1215, 0.0346], ["Ge", 0.3667, 0.6166, 0.0416], ["Ge", 0.8776, 0.1209, 0.0416], ["Ge", 0.8743, 0.613, 0.0355], ["Si", 0.1357, 0.3753, 0.0428], ["Si", 0.1297, 0.8781, 0.038], ["Si", 0.631, 0.377, 0.0454], ["Si", 0.6347, 0.8835, 0.0429], ["Si", 0.2287, 0.0116, 0.9946], ["Si", 0.2317, 0.5107, 0.0004], ["Si", 0.7337, 0.0211, 0.0023], ["Si", 0.7135, 0.5127, 0.0011], ["Ge", 0.0317, 0.229, 0.0058], ["Ge", 0.0285, 0.7224, 0.9992], ["Ge", 0.5369, 0.2382, 0.0023], ["Ge", 0.5247, 0.7291, 0.0116], ["O", 0.4851, 0.8119, 0.8917], ["O", 0.4005, 0.3981, 0.6987], ["B", 0.7993, 0.2123, 0.5858], ["O", 0.3358, 0.7028, 0.8582], ["O", 0.056, 0.4828, 0.7105], ["O", 0.5068, 0.4791, 0.8516], ["B", 0.9442, 0.9504, 0.5181], ["O", 0.9303, 0.0658, 0.5054], ["B", 0.5068, 0.0613, 0.4847], ["O", 0.5061, 0.4177, 0.7846], ["O", 0.0196, 0.4673, 0.505], ["B", 0.6397, 0.6908, 0.5668], ["B", 0.4161, 0.2873, 0.713], ["O", 0.8183, 0.3394, 0.6999], ["O", 0.5129, 0.0156, 0.8788], ["B", 0.4172, 0.3344, 0.7843], ["B", 0.1273, 0.4305, 0.49], ["O", 0.2299, 0.9613, 0.7023], ["O", 0.4042, 0.2638, 0.7519], ["O", 0.7871, 0.7832, 0.829], ["O", 0.3285, 0.6219, 0.5994], ["O", 0.1675, 0.2917, 0.7084], ["B", 0.1472, 0.4036, 0.7204], ["O", 0.8885, 0.7716, 0.8898], ["B", 0.1116, 0.5474, 0.7407], ["B", 0.5515, 0.1578, 0.6823], ["B", 0.4633, 0.2136, 0.534], ["B", 0.6626, 0.1637, 0.454], ["B", 0.5547, 0.4803, 0.815], ["B", 0.4438, 0.4986, 0.8846], ["O", 0.5191, 0.1934, 0.5679], ["B", 0.8966, 0.1721, 0.5212], ["B", 0.0274, 0.6652, 0.6215], ["O", 0.6375, 0.2325, 0.6972], ["O", 0.6671, 0.9113, 0.7], ["O", 0.4372, 0.1919, 0.6881], ["B", 0.7589, 0.235, 0.6961], ["B", 0.4284, 0.7075, 0.884], ["B", 0.1407, 0.2691, 0.8935], ["O", 0.2506, 0.003, 0.4894], ["B", 0.3074, 0.8729, 0.7115], ["B", 0.7411, 0.546, 0.7799], ["B", 0.2905, 0.3987, 0.9283], ["O", 0.345, 0.3169, 0.8155], ["O", 0.628, 0.8834, 0.7659], ["O", 0.8307, 0.8958, 0.7453], ["B", 0.1188, 0.9986, 0.7119], ["O", 0.1791, 0.7124, 0.8153], ["O", 0.707, 0.3143, 0.907], ["O", 0.5535, 0.3149, 0.9559], ["O", 0.1386, 0.386, 0.4531], ["O", 0.2383, 0.6466, 0.5195], ["O", 0.8868, 0.125, 0.9393], ["O", 0.6579, 0.5429, 0.8091], ["B", 0.6093, 0.1249, 0.5834], ["B", 0.9226, 0.9218, 0.7204], ["O", 0.7131, 0.6127, 0.5478], ["B", 0.8551, 0.8342, 0.4601], ["O", 0.7478, 0.4587, 0.752], ["B", 0.4724, 0.1265, 0.8691], ["O", 0.6249, 0.6249, 0.9912], ["B", 0.9451, 0.8122, 0.9231], ["O", 0.2299, 0.4405, 0.5119], ["O", 0.8976, 0.412, 0.4287], ["O", 0.6778, 0.8962, 0.6317], ["O", 0.6949, 0.187, 0.6045], ["O", 0.6879, 0.0187, 0.8154], ["O", 0.2827, 0.2044, 0.4642], ["O", 0.0986, 0.0139, 0.4436], ["O", 0.6711, 0.808, 0.5687], ["O", 0.6375, 0.1193, 0.9891], ["B", 0.7101, 0.8994, 0.7367], ["O", 0.537, 0.8725, 0.8276], ["O", 0.9807, 0.2971, 0.9618], ["B", 0.1853, 0.9454, 0.4599], ["B", 0.8869, 0.0558, 0.6689], ["B", 0.0989, 0.2193, 0.6851], ["B", 0.8205, 0.5899, 0.6555], ["O", 0.4377, 0.3211, 0.5201], ["O", 0.8843, 0.886, 0.4249], ["O", 0.5475, 0.7118, 0.6651], ["O", 0.7101, 0.6024, 0.638], ["O", 0.4586, 0.6849, 0.7275], ["B", 0.6406, 0.9568, 0.6642], ["O", 0.9804, 0.7509, 0.8075], ["O", 0.5964, 0.6015, 0.4308], ["O", 0.3776, 0.6724, 0.7913], ["O", 0.9254, 0.6174, 0.6374], ["O", 0.9696, 0.9322, 0.927], ["B", 0.735, 0.0378, 0.8519], ["O", 0.2042, 0.4684, 0.7504], ["O", 0.3789, 0.7671, 0.5538], ["B", 0.3809, 0.7252, 0.7557], ["O", 0.1281, 0.1155, 0.9859], ["B", 0.6531, 0.9039, 0.5925], ["O", 0.4177, 0.5311, 0.5232], ["B", 0.4656, 0.7437, 0.6922], ["O", 0.8203, 0.13, 0.6922], ["O", 0.2168, 0.8304, 0.452], ["O", 0.5451, 0.2221, 0.8748], ["O", 0.9477, 0.2756, 0.5098], ["O", 0.7658, 0.7513, 0.4595], ["O", 0.6111, 0.0068, 0.5756], ["O", 0.5263, 0.5051, 0.6566], ["B", 0.0605, 0.8295, 0.5672], ["B", 0.5951, 0.6056, 0.6528], ["O", 0.03, 0.2205, 0.8983], ["O", 0.4559, 0.6059, 0.904], ["O", 0.7308, 0.4392, 0.9604], ["O", 0.3894, 0.8369, 0.6839], ["O", 0.3597, 0.1428, 0.8559], ["O", 0.7964, 0.954, 0.9652], ["O", 0.745, 0.25, 0.4572], ["B", 0.7131, 0.5005, 0.5322], ["O", 0.8268, 0.6327, 0.7803], ["B", 0.6214, 0.9224, 0.8037], ["B", 0.9576, 0.2125, 0.6299], ["B", 0.8213, 0.8345, 0.8639], ["O", 0.3063, 0.8201, 0.7478], ["O", 0.079, 0.6519, 0.7556], ["B", 0.9236, 0.3964, 0.5127], ["O", 0.8175, 0.4428, 0.5246], ["O", 0.5743, 0.0579, 0.6607], ["O", 0.4172, 0.1118, 0.5108], ["O", 0.081, 0.1058, 0.6975], ["B", 0.5083, 0.9013, 0.8658], ["O", 0.9047, 0.9417, 0.6809], ["O", 0.1384, 0.6113, 0.9873], ["B", 0.4143, 0.4857, 0.672], ["O", 0.7439, 0.1492, 0.8673], ["O", 0.1733, 0.818, 0.553], ["O", 0.3676, 0.4123, 0.8977], ["O", 0.6261, 0.127, 0.4178], ["B", 0.301, 0.2437, 0.8432], ["O", 0.0136, 0.7593, 0.5961], ["O", 0.8085, 0.1691, 0.549], ["O", 0.1894, 0.2651, 0.8572], ["O", 0.8911, 0.2751, 0.6038], ["O", 0.0382, 0.9315, 0.7333], ["O", 0.7818, 0.9464, 0.8738], ["O", 0.5343, 0.6529, 0.5842], ["B", 0.6609, 0.355, 0.9416], ["O", 0.9097, 0.8577, 0.495], ["B", 0.4898, 0.4327, 0.5231], ["O", 0.3107, 0.5485, 0.6638], ["B", 0.9667, 0.2153, 0.9324], ["B", 0.8853, 0.005, 0.9419], ["O", 0.2965, 0.9424, 0.9623], ["O", 0.9309, 0.0931, 0.6338], ["O", 0.61, 0.4374, 0.5247], ["O", 0.4716, 0.9856, 0.4571], ["B", 0.2957, 0.539, 0.5181], ["O", 0.1966, 0.3227, 0.925], ["O", 0.9743, 0.731, 0.9504], ["B", 0.4177, 0.6817, 0.5793], ["B", 0.3017, 0.1099, 0.4856], ["B", 0.6641, 0.2263, 0.8831], ["O", 0.3061, 0.4579, 0.9633], ["O", 0.0462, 0.2639, 0.6518], ["B", 0.863, 0.7208, 0.805], ["B", 0.2975, 0.6967, 0.8208], ["O", 0.9951, 0.9248, 0.5535], ["O", 0.3995, 0.4069, 0.4353], ["O", 0.0879, 0.6256, 0.4281], ["B", 0.0821, 0.7045, 0.7922], ["O", 0.1381, 0.6212, 0.6323], ["B", 0.7949, 0.4516, 0.715], ["B", 0.2583, 0.6001, 0.6312], ["O", 0.8183, 0.5505, 0.6937], ["O", 0.6127, 0.118, 0.4883], ["B", 0.2625, 0.7449, 0.5419]]}, "definitions": "The barrier for holes is the channel's valence edge less the insulator's, and that for electrons is the insulator's conduction edge less the channel's. By our own rule, the glass's valence edge passes over one filled level for every 20 anions, which in oxides usually puts it 0.2 to 0.7 eV under the highest, and with nitrogen can put it further. Its conduction edge passes over up to as many empty levels that are spread over fewer than ten atoms.", "run_times": ["r²SCAN and HSE06 on the channel's crystal in our DFT code (8 atoms): 227 s on 16 vCPUs (AMD EPYC).", "melt, quench and vibrations of the glass with PET-MAD, 6 runs (130 atoms): 1,594 to 1,760 s each on 4 vCPUs (Intel Xeon).", "r²SCAN relaxation of the glass in our DFT code, 6 runs (130 atoms): 505 to 1,236 s each on 16 vCPUs (AMD EPYC, Intel Xeon).", "levels of the glass in our DFT code, once with HSE06 and twice with dielectric-dependent PBE0, 6 runs (130 atoms): 222 to 370 s each on 16 vCPUs (AMD EPYC, Intel Xeon).", "melt and quench of the insulator on the channel with PET-MAD, 10 runs (259 atoms): 633 to 2,211 s each on 16 vCPUs (AMD EPYC, Intel Xeon).", "r²SCAN relaxation of the stack in our DFT code, 10 runs (259 atoms): 213 to 489 s each on 16 vCPUs (AMD EPYC, Intel Xeon)."]}